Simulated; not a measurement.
{"formula": "Mg4Ta2O9", "space_group": "P-3c1", "property": "barrier to an ion's migration", "of": {"ion": "Mg", "charge": 2, "mechanism": "interstitial", "path": "the easiest"}, "method": {"name": "HSE06 in a supercell, on paths from nudged elastic bands in the learned potential PET-MAD", "program": "The DFT code, with UPET 0.3.1 and ASE 3.30 for the paths", "known_error": "In our tests on 21 barriers of charged defects in insulators, nearly all of them vacancies, HSE06 missed the measured one by 0.16 eV on average and was too low in 17, where r²SCAN missed by 0.13 eV."}, "notes": ["The barrier is the least energy, above the lowest form of one isolated interstitial, at which the hops that were found join into an endless path. The energy to make the interstitial, its binding to other defects, and zero-point motion are left out.", "The supercell has 90 atoms and repeats every 8.9 Å, with the crystal's lattice held. The interstitial is made by adding Mg²⁺, against a uniform background charge, so no polaron goes with it. The lattice is r²SCAN's, and HSE06's own could give another barrier. The potential has no notion of charge, so its own energies may be those of another charge.", "The potential's own figures, the hops' lengths and the size corrections come from structures that the learned potential PET-MAD relaxed and DFT didn't. The potential was trained on r²SCAN, and has no notion of charge.", "Each energy has its own size correction, for the strain between the defect and its periodic copies, which the potential finds in a cell of 270 atoms.", "HSE06 samples the supercell's whole zone with one special k-point.", "The search follows a limited number of forms and hops, and can miss a lower path.", "Fixed settings of the search for hops, unless a run says otherwise: BFGS relaxes the defect's forms to 0.015 eV/Å or for 150 steps, whichever comes first. Each hop is first relaxed halfway along, in up to 5 of the roomiest ways past the atoms in between. Only hops that may bear on a barrier, and a few more, get a band, by one of those ways. Another way gets one only if its middle lies below that band's top, so a lower way can be missed. A band starts with 5 to 9 images between its ends, and has springs of 1 eV/Å² and the improved tangent. FIRE moves it to 0.3 eV/Å or for 25 steps, and then, with its top image climbing and looser limits for the others, to 0.04 eV/Å or for 80 steps. A band that passes a resting place is split there. A top image that hasn't settled is then moved on its own, by BFGS. A hop is given up if its ends relax to other places, if over 0.12 eV/Å is left on its top image, or if an atom jumps over 2.2 Å between images. In a larger cell BFGS relaxes each form and saddle to 0.01 eV/Å or for 110 steps, with a saddle kept from moving along its unstable mode, or along its band if none is found. It counts as lost there if its fastest atom's distance to one of its 4 nearest neighbours changes by over 0.3 Å. Any band still running 120 minutes into the search is stopped, and so is any relaxation at 180 minutes.", "Fixed settings of the denser bands in PET-MAD: up to 12 hops that still have no saddle, and may decide the easiest path or the barrier that was asked for, get such bands from two starts, and keep the lower. Those have 7 to 35 images between their ends, whatever number the run has set, and springs of 5 eV/Å². FIRE moves them whole for up to 250 steps, and only then do their top images climb, by BFGS. They are given up 220 minutes into the search, and in this potential the search's other two limits on time are 180 minutes longer than usual.", "Fixed settings of DFT's correction of a hop: it takes up to 10 quasi-Newton steps, which start from the potential's force constants and move no atom over 0.2 Å. They end once the next is predicted to change the energy by under 0.02 eV, or 0.06 after the last that is allowed, and that change is added. A saddle whose first forces reach 0.15 eV/Å (rms) is also tested by a step off it, if any step is left. HSE06 takes its own such steps after the semilocal functional's, from that one's geometry and force constants wherever it has settled the cell.", "The values leave out spin–orbit coupling.", "The remaining notes are on the crystal's structure and ground state.", "In a wide-gap oxide of Ti, V, Nb, Ta, Mo or W, the gap in r²SCAN is typically 0 to 15% below the measured edge of absorption, by our tests."], "structure": {"cell": {"a": 5.156, "c": 14.03}, "sites": [["Mg", "4d", "1/3", "2/3", 0.0162], ["Mg", "4d", "1/3", "2/3", 0.3094], ["Ta", "4c", 0, 0, 0.1426], ["O", "6f", 0.2885, 0, 0.25], ["O", "12g", 0.0287, 0.3467, 0.9153]], "relaxed_in": "r²SCAN", "starting_structure": "a measured one from the Crystallography Open Database"}, "values": {"barrier_eV": 2.11, "path_crosses_the_crystal": "in the ab plane", "hops_calculated_in_DFT": [{"between": "two like interstitial sites", "atoms_move_in_step": false, "atoms_move_by_Å": [2.99, 1.97], "saddle_above_the_lowest_form_eV": 2.11}], "neighbours_of_the_ion_that_moves_farthest": {"at_the_limiting_saddle": "2 O at 1.83 Å, 4 more O at 2.17 to 2.55 Å and 2 Ta at 2.69 to 2.83 Å", "nearest_other_atom_there": "Mg at 2.71 Å", "nearest_O_there_had_they_not_moved": "1.39 to 1.65 Å"}, "size_correction_in_the_barrier_eV": 0.14, "by_the_learned_potential_alone": {"barrier_eV": 2.04, "energies_along_the_limiting_hop_without_size_correction_eV": [0.0, 0.45, 0.46, 1.01, 1.64, 1.9, 1.53, 0.52, 0.01], "limiting_hop_bows_by_Å": 0.0}}, "ground_state": {"method": "r²SCAN", "program": "dft", "energy_above_hull_meV_per_atom": 0, "magnetic_order": "none"}, "notes_on_the_results": {"notes": ["As the potential relaxes it, without DFT, the interstitial is at (0.33, 0.67, 0.17), with 6 O at 2.04 Å, 3 Ta at 3.05 Å, 2 Mg at 2.41 to 2.48 Å and 3 more Mg at 3.01 Å.", "For comparison, r²SCAN by the DFT code puts the limiting saddle 2.14 eV above the same form of the interstitial, with the same correction for the cell's size, where HSE06 has 2.11.", "On the interstitial as r²SCAN had relaxed it, HSE06 found forces of 0.13 eV/Å (rms), and took 1 step, which moved atoms by up to 0.01 Å. On the saddle as r²SCAN had relaxed it, HSE06 found forces of 0.13 eV/Å (rms), and took 1 step, which moved atoms by up to 0.03 Å.", "Of 12 candidate hops, the potential has a finished band for 9. With no correction for the cell's size, it has the limiting hop's top at 1.90 eV. The lowest hops that this calculation left to the potential are one in which 2 atoms move, but not in step, by 3.95 and 2.14 Å, with its top at 3.72 eV by a path that bows 2.8 Å; one in which 2 atoms move together, by 2.99 and 2.99 Å, at 3.75 eV. Those with no finished band include one in which 2 atoms move, by 5.04 and 1.97 Å, whose roughly relaxed middle lies at 3.48 eV.", "In the supercell the potential has 1.90 eV for the saddle that limits its own easiest path, and on the same structures, with no atom moved, a second potential, PET-OMat, has 2.08 eV."]}, "run_times": {"this_property": ["HSE06 single point, 5 runs: from 9 s (30 atoms, 9 k-points) to 42 s (91 atoms, 1 k-point, charged cell) on 16 vCPUs (AMD EPYC), summing to 2.8 min.", "r²SCAN single point, 6 runs: from 7 s (30 atoms, 9 k-points) to 26 s (91 atoms, 1 k-point, charged cell) on 4 vCPUs (AMD EPYC), summing to 2.0 min.", "The learned potential PET-MAD, relaxations and nudged elastic bands for an interstitial's hops, then single points of the smaller cell in PET-OMat (91 atoms, at least 9 paths, minima and saddles relaxed again with 271 atoms): 3.2 h on 16 vCPUs (AMD EPYC).", "The learned potential PET-MAD, finite-difference Hessian to precondition DFT's steps, 2 runs (91 atoms): 75 s to 1.8 min each on 4 vCPUs.", "Together these used 52 vCPU-hours."]}}